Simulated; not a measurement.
{"material": "amorphous Si₆₄H₂₇N₉ at 2.388 g/cm³", "nominal_atomic_percent": {"H": 27.0, "N": 9.0, "Si": 64.0}, "how_its_cells_were_made": "Learned potentials (NEPs) cooled 6 melts of about 122 atoms (starting temperature 2600 to 2900 K) at 5.7 to 26 K/ps, at the stated density. Of several coolings of each, the amorphous one of lowest energy was annealed by the learned potential PET-MAD. The amorphous ones were 6 from NEP89. VASP, in r²SCAN+rVV10 without spin, then relaxed each glass's atoms at 0 K. Springs hindered gas molecules from forming while it was hot. The density is an input. So fast a quench leaves far more dangling bonds than a real film has, and the composition may really crystallise or unmix.", "cell": "Number 3 of 6. One cell's values scatter about the glass's.", "atoms_in_the_cell": {"H": 33, "N": 11, "Si": 79}, "structure": {"method": "A learned potential's quench, last relaxed in r²SCAN+rVV10 by our DFT code.", "cubic_cell_side_angstrom": 11.872, "positions_angstrom": {"H": [[9.93, 8.85, 10.95], [5.61, 10.28, 10.64], [11.2, 0.57, 9.95], [6.55, 0.46, 9.34], [2.24, 2.47, 5.53], [7.57, 1.04, 3.53], [3.57, 0.61, 8.9], [7.99, 8.87, 6.98], [4.11, 0.31, 1.22], [5.85, 3.05, 6.58], [7.31, 8.1, 8.88], [8.87, 2.64, 3.05], [6.35, 3.07, 4.97], [10.31, 2.53, 4.73], [9.1, 8.54, 8.89], [3.14, 8.66, 9.39], [8.3, 0.84, 10.46], [7.56, 7.72, 2.38], [4.68, 3.33, 2.18], [4.65, 11.59, 10.8], [11.16, 1.33, 7.49], [7.1, 0.68, 5.59], [10.96, 6.59, 5.66], [5.22, 10.74, 0.63], [4.23, 10.16, 9.03], [3.59, 5.26, 6.82], [5.21, 6.03, 11.42], [8.99, 2.08, 5.62], [10.46, 11.04, 7.16], [4.69, 8.39, 0.01], [10.61, 10.66, 9.61], [11.09, 9.43, 1.22], [10.07, 7.13, 7.33]], "N": [[8.06, 10.35, 9.69], [6.45, 8.15, 9.44], [9.55, 11.16, 0.14], [7.54, 8.91, 0.11], [6.46, 10.86, 7.31], [8.63, 0.7, 7.7], [8.91, 9.85, 2.59], [7.1, 9.75, 4.72], [9.65, 8.62, 5.02], [9.35, 11.43, 4.96], [10.86, 11.72, 2.57]], "Si": [[9.97, 6.28, 0.9], [11.31, 9.23, 4.99], [1.61, 3.23, 7.91], [8.06, 7.22, 11.82], [5.22, 7.66, 6.45], [1.73, 6.75, 7.88], [8.4, 5.34, 6.47], [6.15, 6.18, 0.7], [1.48, 5.8, 4.73], [6.25, 0.65, 2.98], [8.46, 0.66, 0.07], [6.09, 2.62, 11.49], [6.8, 9.46, 10.5], [1.82, 4.43, 1.82], [9.13, 2.24, 8.47], [7.15, 5.24, 8.46], [2.9, 6.45, 1.65], [0.77, 1.16, 7.34], [6.26, 0.53, 0.64], [3.05, 8.48, 6.64], [0.6, 4.97, 6.73], [6.75, 9.42, 6.38], [6.9, 4.1, 1.16], [1.74, 3.35, 11.71], [8.52, 0.72, 5.95], [3.49, 5.8, 9.18], [11.61, 2.54, 4.02], [3.73, 3.52, 8.71], [2.5, 6.15, 11.27], [3.62, 5.05, 5.33], [5.54, 6.09, 4.7], [10.14, 10.51, 1.61], [6.13, 10.22, 3.34], [3.5, 0.54, 10.4], [1.98, 9.79, 0.31], [10.24, 4.23, 7.33], [7.08, 4.35, 4.87], [0.9, 7.93, 3.87], [1.13, 8.03, 1.56], [7.04, 3.04, 9.28], [7.51, 9.13, 1.84], [9.61, 6.9, 5.1], [3.57, 2.81, 4.93], [0.85, 0.84, 5.06], [11.48, 9.98, 7.21], [2.84, 0.7, 1.93], [1.38, 11.52, 10.8], [4.31, 8.97, 3.01], [10.98, 11.42, 4.28], [4.98, 6.83, 2.58], [10.83, 5.35, 9.38], [10.37, 8.27, 8.22], [2.19, 8.3, 10.47], [0.39, 3.6, 9.88], [5.53, 6.88, 8.66], [8.29, 4.0, 2.99], [3.83, 2.77, 10.9], [9.56, 10.23, 10.56], [2.61, 9.32, 4.49], [2.64, 11.63, 4.05], [1.1, 1.26, 0.55], [0.12, 4.63, 3.31], [4.19, 9.58, 0.79], [3.32, 2.89, 2.65], [0.13, 7.46, 9.55], [5.45, 2.28, 7.77], [8.68, 5.82, 10.07], [8.75, 9.92, 4.33], [11.25, 1.45, 2.02], [4.67, 0.78, 4.73], [9.92, 2.39, 0.37], [1.27, 11.06, 8.46], [9.92, 5.69, 3.1], [10.71, 1.96, 10.13], [3.44, 10.48, 7.82], [8.9, 4.41, 0.03], [0.18, 6.67, 11.78], [7.5, 11.53, 8.55], [5.1, 0.05, 6.92]]}}, "density": {"method": "It's an input.", "g_per_cm3": 2.39}, "pressure": {"method": "The static pressure at that density, in r²SCAN+rVV10 by our DFT code.", "known_error": "It was within 1.5 GPa of VASP's in 19 films. It depends on the quench, and isn't a prediction of a deposited film's stress.", "gpa": 6.4}, "thermal_conductivity": {"method": "Calculated by the harmonic theory of Allen and Feldman, in r²SCAN+rVV10 without spin, by our plane-wave PAW DFT code. That relaxed the cell's atoms again at its volume, to 0.003 eV/Å, and found its force constants by perturbation theory, at 500 eV and the k-point (¼, ¼, ¼). They were interpolated to 4×4×4 wavevectors. The long-ranged forces of the Born charges are left out in this cell, where the filled and empty levels at that k-point, which may be a defect's, lie within 0.5 eV, and the levels there are smeared by 0.05 eV. A mode's diffusivity sums its couplings to the others by the heat flux, and we gave that sum's delta function a Gaussian's standard deviation of 1.2 meV, which is four spacings of the lower half of the modes. The modes have Bose–Einstein statistics, and the structure is frozen at every temperature. Anharmonicity, the long free paths of sound waves, any electrons' heat and a film's interfaces are left out.", "known_error": "It failed its check, and can read far too low. For 17 films of silicon nitride, silicon and carbon at room temperature, it gave a median 0.7 of the measured value, and 0.4 to 1.0 for eight in ten. It told them apart no better than one constant does. Hydrogenated silicon came out at a third of the measured value, and a bulk diamond-like carbon at under a tenth. Three carbon films read 0.8 to 1.5 at room temperature, and 0.4 to 0.9 at 100 K.", "cautions": ["Some of these results are doubtful; see the notes after them."], "at_300_k_w_per_m_k": 0.692, "along_x_y_and_z_at_300_k_w_per_m_k": [0.612, 0.657, 0.808], "by_temperature_w_per_m_k": {"100 K": 0.395, "150 K": 0.524, "200 K": 0.605, "250 K": 0.658, "300 K": 0.692, "400 K": 0.734, "500 K": 0.756, "600 K": 0.769}, "notes_on_the_results": {"cautions": ["In this cell, halving or doubling the Gaussian changes the value at 100 K by 14%."]}}, "run_times": ["r²SCAN+rVV10 relaxation, perturbation theory and Allen–Feldman sums in our DFT code (123 atoms): 1,745 s on 16 vCPUs (AMD EPYC)."]}